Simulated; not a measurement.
{"formula": "Ga(NH3)F3", "space_group": "Aem2", "property": "surface energy and band edges", "of": {"face": "(1 0 2)", "terminations": ["half a plane of F, with NH2 at 0.93 Å beneath it as cut", "half a plane of F, with F at 0.14 Å beneath it as cut"]}, "method": {"name": "r²SCAN+rVV10 on a slab, with HSE06 for the band edges that are marked so", "program": "dft", "known_error": "We haven't tested such a face's values against measurement."}, "notes": ["Layers, chains or molecules can stay where the learned potential left them, with forces under the limit, so the outer atoms' moves are unsure.", "The cut leaves half of one plane on each side, and a face that ends in a whole plane can have very different values.", "The cut breaks 7.6 Ga–F (1.84 to 1.94 Å) and 2.5 Ga–N (1.97 Å) bonds per nm², for the two new faces together.", "The slab's two sides differ, so its energy and stress are their means, and any pair of numbers is in the order of the terminations.", "The slab is bare and stoichiometric. A learned potential (PET-OMat) chose its cut and starting positions, from which r²SCAN+rVV10 relaxed it, with its middle held. A reconstruction may have been missed.", "The remaining notes are on the crystal's structure and ground state.", "The gap in r²SCAN+rVV10 is typically 20 to 30% too narrow, by our tests."], "caution": "Some of these results are doubtful; see the notes after them.", "values": {"mean_surface_energy_J_per_m2": 0.63, "ionisation_energy_eV": null, "electron_affinity_eV": null, "mean_tensile_surface_stress_averaged_over_directions_N_per_m": 0.4, "outer_atoms_move_out_from_slab_middle_A": [{"F": 0.28}, {"F": 0.68}]}, "structure": {"cell": {"a": 5.416, "b": 5.428, "c": 9.566}, "sites": [["Ga", "4c", 0.2514, 0.25, 0], ["N", "4c", 0.2022, 0.25, 0.2038], ["H", "4c", 0.0198, 0.25, 0.2319], ["H", "8d", 0.2813, 0.0981, 0.2481], ["F", "4a", 0, 0, 0.4765], ["F", "4b", 0.5, 0, 0.0175], ["F", "4c", 0.2951, 0.25, 0.8087]], "relaxed_in": "r²SCAN+rVV10", "starting_structure": "a measured one from the Crystallography Open Database", "slab": {"atoms": 80, "thickness_A": 17.9, "surface_cell": {"a": 5.43, "b": 7.72, "gamma": 69.4}}}, "ground_state": {"method": "r²SCAN+rVV10", "program": "dft", "energy_above_hull_meV_per_atom": 0, "magnetic_order": "none"}, "notes_on_the_results": {"notes": ["Once relaxed, the slab seems to have an electric field inside, which tilts its levels from one face to the other. So its levels are unreliable, and aren't given as values.", "Relaxing forms new Ga–F bonds of 1.87 Å in place of severed ones.", "It moves H atoms by up to 3.6 Å, so the values are of a face that has rearranged, and may no longer end as it was cut.", "Another cut of this face, which the learned potential puts about as low or lower, wasn't calculated to the end or failed a check."]}, "run_times": {"this_property": ["The learned potential PET-OMat, first guess at the structure, which DFT may not use (16 atoms): 8 s on 4 vCPUs (AMD EPYC).", "The learned potential PET-OMat, screening and relaxations of candidate slabs, 5 runs (at most 128 atoms): from 2.2 min (1 face) to 12 min (12 faces) on 16 vCPUs (AMD EPYC), summing to 26 min.", "r²SCAN+rVV10 relaxation in a fixed cell, 10 runs (9 k-points, cell with vacuum): from 11 s (32 atoms, 8 steps) to 2.2 min (128 atoms, 9 steps) on 16 vCPUs, summing to 10 min.", "r²SCAN+rVV10 single point, 24 runs: from 8 s (48 atoms, 16 k-points, cell with vacuum) to 3.3 min (80 atoms, 80 k-points, cell with vacuum) on 16 vCPUs, summing to 19 min.", "r²SCAN+rVV10 single point, 8 runs: from 11 s (16 atoms, 80 k-points) to 32 s (32 atoms, 42 k-points) on 4 vCPUs (Intel Xeon), summing to 2.7 min.", "r²SCAN+rVV10 single point with band energies, 5 runs (cell with vacuum): from 25 s (48 atoms, 16 k-points, bands at 38 k-points) to 1.9 min (128 atoms, 9 k-points, bands at 20 k-points) on 16 vCPUs, summing to 5.7 min.", "r²SCAN+rVV10 single point with band energies, 2 runs (16 atoms, bands at 1 k-point): 11 s (36 k-points) and 13 s (64 k-points) on 4 vCPUs (Intel Xeon).", "HSE06 single point with band energies (16 atoms, 36 k-points, bands at 3 k-points): 16 s on 16 vCPUs (Intel Xeon).", "HSE06 single point, 4 runs (cell with vacuum): from 18 s (32 atoms, 9 k-points) to 96 s (80 atoms, 4 k-points) on 16 vCPUs, summing to 3.6 min.", "Together these used 18 vCPU-hours.", "These runs were for 9 cuts of its faces together."]}}